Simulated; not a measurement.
{"formula": "Bi14PdBr16", "space_group": "P-1", "property": "electric field gradients and quadrupole couplings", "method": {"name": "r²SCAN+rVV10", "program": "dft", "known_error": "In our tests on 74 crystals, 83 quadrupole couplings of various elements lay typically 10% from the measured ones, and within 25% four times in five, though small ones can be far off."}, "notes": ["The gradients are for atoms at rest. Vzz is the tensor's principal value of largest size. A coupling is the size of eQVzz/h, for the isotope's tabulated quadrupole moment Q (Stone, IAEA, INDC(NDS)-0833, 2021, and for Bi arXiv:2503.19488). A site's number counts its element's sites in the structure's order. The gradients are calculated with harder PAW data than usual, which can change the gradients at elements other than Bi by about a tenth.", "Spin–orbit coupling is left out, which can move the gradients at and beside Bi. In our tests it moved some heavy elements' by next to nothing, and Bi's in Bi₂Se₃ by over half.", "The remaining notes are on the crystal's structure and ground state.", "Without spin–orbit coupling, the gap in r²SCAN+rVV10 of a compound of Pb, Bi or Po can be far wider than the real one, as it is in PbTe and Bi₂Te₃.", "With spin–orbit coupling a gap in r²SCAN+rVV10 is usually too narrow, so it needn't be nearer the real one than the gap without."], "caution": "Some of these results are doubtful; see the notes after them.", "structure": {"cell": {"a": 10.794, "b": 10.954, "c": 11.129, "alpha": 118.42, "beta": 108.94, "gamma": 91.59}, "sites": [["Bi", "2i", 0.0001, 0.8112, 0.699], ["Bi", "2i", 0, 0.3056, 0.0927], ["Bi", "2i", 0.1546, 0.9389, 0.236], ["Bi", "2i", 0.1556, 0.1248, 0.8945], ["Bi", "2i", 0.2538, 0.9022, 0.9875], ["Bi", "2i", 0.351, 0.3937, 0.7857], ["Bi", "2i", 0.3751, 0.6596, 0.5256], ["Pd", "1a", 0, 0, 0], ["Br", "2i", 0.1288, 0.6733, 0.3637], ["Br", "2i", 0.1688, 0.1374, 0.6001], ["Br", "2i", 0.2056, 0.515, 0.6165], ["Br", "2i", 0.205, 0.4743, 0.9618], ["Br", "2i", 0.3684, 0.3752, 0.2928], ["Br", "2i", 0.4213, 0.9249, 0.7734], ["Br", "2i", 0.4943, 0.2141, 0.5792], ["Br", "2i", 0.4948, 0.3026, 0.9839]], "relaxed_in": "r²SCAN+rVV10", "starting_structure": "a measured one from the Crystallography Open Database"}, "values": {"sites": {"Bi1": {"Vzz_1e21_V_per_m2": 30.5, "asymmetry": 0.93, "Vzz_axis": "at 27° to its shortest bond (to Pd)", "isotope": "209Bi", "quadrupole_coupling_size_MHz": 312, "highest_NQR_line_MHz": 48.1}, "Bi2": {"Vzz_1e21_V_per_m2": 25.9, "asymmetry": 0.36, "Vzz_axis": "at 29° to its shortest bond (to Pd)", "isotope": "209Bi", "quadrupole_coupling_size_MHz": 264, "highest_NQR_line_MHz": 43.5}, "Bi3": {"Vzz_1e21_V_per_m2": 30.0, "asymmetry": 0.65, "Vzz_axis": "at 27° to its shortest bond (to Pd)", "isotope": "209Bi", "quadrupole_coupling_size_MHz": 306, "highest_NQR_line_MHz": 49.3}, "Bi4": {"Vzz_1e21_V_per_m2": 23.0, "asymmetry": 0.69, "Vzz_axis": "at 34° to its shortest bond (to Pd)", "isotope": "209Bi", "quadrupole_coupling_size_MHz": 235, "highest_NQR_line_MHz": 37.6}, "Bi5": {"Vzz_1e21_V_per_m2": 31.4, "asymmetry": 0.55, "Vzz_axis": "at 33° to its shortest bond (to Pd)", "isotope": "209Bi", "quadrupole_coupling_size_MHz": 320, "highest_NQR_line_MHz": 52.0}, "Bi6": {"Vzz_1e21_V_per_m2": -10.0, "asymmetry": 0.83, "Vzz_axis": "at 44° to its shortest bond (to Br)", "isotope": "209Bi", "quadrupole_coupling_size_MHz": 102, "highest_NQR_line_MHz": 16.0}, "Bi7": {"Vzz_1e21_V_per_m2": 14.5, "asymmetry": 0.42, "Vzz_axis": "towards a neighbouring Br", "isotope": "209Bi", "quadrupole_coupling_size_MHz": 148, "highest_NQR_line_MHz": 24.3}, "Pd": {"Vzz_1e21_V_per_m2": null}, "Br1": {"Vzz_1e21_V_per_m2": 26.4, "asymmetry": 0.15, "isotope": "79Br", "quadrupole_coupling_size_MHz": 197, "highest_NQR_line_MHz": 98.8}, "Br2": {"Vzz_1e21_V_per_m2": 28.6, "asymmetry": 0.42, "isotope": "79Br", "quadrupole_coupling_size_MHz": 213, "highest_NQR_line_MHz": 110}, "Br3": {"Vzz_1e21_V_per_m2": 17.3, "asymmetry": 0.74, "isotope": "79Br", "quadrupole_coupling_size_MHz": 129, "highest_NQR_line_MHz": 70.2}, "Br4": {"Vzz_1e21_V_per_m2": 32.9, "asymmetry": 0.31, "isotope": "79Br", "quadrupole_coupling_size_MHz": 246, "highest_NQR_line_MHz": 125}, "Br5": {"Vzz_1e21_V_per_m2": -16.8, "asymmetry": 0.25, "isotope": "79Br", "quadrupole_coupling_size_MHz": 125, "highest_NQR_line_MHz": 63.3}, "Br6": {"Vzz_1e21_V_per_m2": 24.0, "asymmetry": 0.28, "isotope": "79Br", "quadrupole_coupling_size_MHz": 179, "highest_NQR_line_MHz": 90.7}, "Br7": {"Vzz_1e21_V_per_m2": 25.1, "asymmetry": 0.58, "isotope": "79Br", "quadrupole_coupling_size_MHz": 188, "highest_NQR_line_MHz": 99.0}, "Br8": {"Vzz_1e21_V_per_m2": -20.6, "asymmetry": 0.62, "isotope": "79Br", "quadrupole_coupling_size_MHz": 154, "highest_NQR_line_MHz": 81.6}}}, "ground_state": {"method": "r²SCAN+rVV10", "program": "dft", "energy_above_hull_meV_per_atom": 17, "magnetic_order": "none"}, "notes_on_the_results": {"notes": ["In 10²¹ V/m², Vzz comes out as −5.84 (asymmetry 0.11) at Pd. That isn't given as a value, since it's what is left of large parts that cancel, on which our codes have disagreed.", "By Löwdin's projections, Bi1's p orbital along the axis of Vzz holds 0.88 electrons, and the two across it 0.97 each on average; Bi3's p orbital along the axis of Vzz holds 0.88 electrons, and the two across it 0.98 each on average; Bi5's p orbital along the axis of Vzz holds 0.86 electrons, and the two across it 0.97 each on average. These counts move charge from anions to cations, so they compare only between sites with like neighbours, and to about 0.03 electron. In our tests an imbalance of under 0.2 electron followed the gradient poorly.", "Where the asymmetry is near 1, Vzz's sign and axis say little.", "The remaining notes are on the crystal's structure and ground state.", "The ground state's band edges weren't searched for again with spin–orbit coupling, so its gap with that may be too wide."]}, "run_times": {"this_property": ["r²SCAN+rVV10 single point with electric field gradients (31 atoms, 48 k-points, 800 eV cutoff): 5.4 min on 16 vCPUs (AMD EPYC).", "r²SCAN+rVV10 single point (31 atoms, 48 k-points): 72 s on 16 vCPUs (AMD EPYC).", "Together these used 1.8 vCPU-hours."]}}